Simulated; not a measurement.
{"formula": "Ti2O3", "space_group": "Cm", "property": "altermagnetism and spin splitting", "method": {"name": "r²SCAN+U (U = 1.4 eV on Ti)", "program": "dft", "known_error": "Its classing of a given order agreed with a second analysis for all 137 antiferromagnets in our tests, so it is as sure as the calculated order and structure."}, "notes": ["These values belong to the calculated collinear order, which may well not be the real one, and another order would have others.", "The remaining notes are on the crystal's structure and ground state.", "r²SCAN+U can choose the wrong magnetic order, or give one to a crystal that really has none.", "A U can give moments to a compound with one d electron that really has none, as it does the metal SrVO₃, and VO₂, whose ions really pair."], "structure": {"cell": {"a": 13.804, "b": 3.092, "c": 5.19, "beta": 94.69}, "sites": [["Ti", "2a", 0, 0, 0], ["Ti", "2a", 0.1583, 0, 0.4226], ["Ti", "2a", 0.3681, 0, 0.4706], ["Ti", "2a", 0.7082, 0, 0.9319], ["O", "2a", 0.1176, 0, 0.7681], ["O", "2a", 0.2599, 0, 0.1667], ["O", "2a", 0.4338, 0, 0.806], ["O", "2a", 0.5992, 0, 0.1915], ["O", "2a", 0.7595, 0, 0.5928], ["O", "2a", 0.9352, 0, 0.3081]], "relaxed_in": "r²SCAN+U (U = 1.4 eV on Ti)", "starting_structure": "a calculated one from the Open Quantum Materials Database"}, "values": {"is_altermagnet": false, "largest_spin_moment_within_a_sphere_μB": 0.66}, "ground_state": {"method": "r²SCAN+U", "program": "dft", "energy_above_hull_meV_per_atom": 34, "magnetic_order": "antiferromagnetic"}, "notes_on_the_results": {"notes": ["In the calculated order, spins are opposed in all of the Ti2–Ti3 pairs at 2.89 Å and in all of the Ti1–Ti2 pairs at 2.97 Å. An element's sites are numbered as they come in the structure. The real crystal's pattern can be another.", "It isn't an altermagnet, since a translation takes one spin's atoms to the other's, which makes the two spins' bands the same at every k-point. None of the orders that were searched is one.", "The remaining notes are on the crystal's structure and ground state.", "The crystal lies 34 meV per atom above another structure of this formula, one from OQMD in space group Immm.", "Another structure of this formula, one from the Materials Project in space group C2/c, lies 23 meV per atom below the crystal."]}}